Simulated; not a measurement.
{"formula": "BiF5", "space_group": "I4/m", "property": "point defect", "of": {"defect": "Co on Bi's site"}, "method": {"name": "r²SCAN+rVV10 supercell at one k-point, searched from several starting structures in PBEsol, corrected for its size, and set against HSE06's band edges", "program": "VASP 6.6.1, with our DFT code for the band edges and the permittivity, and pydefect 0.10.1 for the correction", "known_error": "Twenty-nine levels of Ti to Cu, nearly all in tetrahedral semiconductors, were 0.2 eV from measured ones on average, but both in gaps of over 3.5 eV were 0.8 too high; formation energies were 0.5 eV off for Schottky and Frenkel pairs, nearly all in halides, and a like calculation of neutral oxygen vacancies was 0.8 eV off."}, "notes": ["Charges from 0 to −4 were calculated, in a supercell of 60 atoms whose images lie 9.9 Å apart. There, at one mean-value k-point, away from Γ, VASP relaxed 25 defect structures with PBEsol, and then, with r²SCAN+rVV10, the best at each charge that the defect held. A relaxation stops, often at its first step in the second functional, once it is predicted to gain under 4 meV more in the first or 8 meV in the second, and that gain is counted. One that runs out of steps may have up to 50 meV left. The size correction (after Kumagai and Oba) uses a static permittivity of 4.3 to 12.9 by axis.", "The band edges are HSE06's, by our DFT code, 4.1 eV apart. Aligned by the mean electrostatic potential, HSE06's valence-band top lies 1.08 eV below r²SCAN+rVV10's, and its conduction-band bottom 0.39 eV above r²SCAN+rVV10's, whose gap is 2.65 eV with the supercell's settings. These values leave out spin–orbit coupling, which widens the ground state's gap by 0.04 eV. Unless it is said below, a deep level stays put while those edges move, so its depth changes by that edge's shift.", "Only the nearest neighbours are listed, so longer bonds may be left out.", "The remaining notes are on the crystal's structure and ground state.", "The gap of a halide in r²SCAN+rVV10 is typically 25 to 35% too narrow, by our tests."], "caution": "Some of these results are doubtful; see the notes after them.", "values": {"stable_charges": null, "transition_levels": null, "formation_energy_with_fermi_level_at_valence_band_top_eV": null, "formation_energy_with_fermi_level_in_mid_gap_eV": null}, "structure": {"cell": {"a": 6.29, "c": 4.26}, "sites": [["Bi", "2a", 0, 0, 0], ["F", "2b", 0, 0, 0.5], ["F", "8h", 0.1019, 0.2955, 0]], "relaxed_in": "r²SCAN+rVV10", "starting_structure": "a measured one from the Crystallography Open Database"}, "ground_state": {"method": "r²SCAN+rVV10", "program": "our DFT code", "energy_above_hull_meV_per_atom": 0, "magnetic_order": "none"}, "notes_on_the_results": {"notes": ["The defect's levels aren't settled, since at a charge of −2 a run didn't finish or didn't settle.", "The study goes on without counting those runs of the defect, so none of the numbers below is settled. That leaves no calculated state at a charge of −2, though one there may be stable. It may lie far lower, so any formation energy below may be far too high, and any charge beyond those that were calculated is a guess. As the Fermi level rises through the gap, the defect's charge goes from 0 to −1. (0/−1) lies 2.91 eV above the valence-band top and 1.20 eV below the conduction-band bottom.", "At a charge of −1, with three unpaired electrons and 80% of the atoms' spin on one Co, it has 6 F at 1.73 to 2.07 Å, where Bi had 6 F at 1.97 to 2.13 Å. At a charge of 0, with four unpaired electrons and 66% of the atoms' spin on one Co, it has 6 F at 1.71 to 2.01 Å, where Bi had 6 F at 1.97 to 2.13 Å.", "Formation energy, not settled: 0.74 eV with the Fermi level in mid-gap (0.74 eV at the valence-band top and −0.46 eV at the conduction-band bottom), with chemical potentials, counted from the elements at 0 K, of −6.89 eV for Co and −8.89 eV for Bi, in equilibrium with solid BiF₃ from the Materials Project and solid CoF₃. By these energies the crystal can't form from F₂ at 1000 K and 1 bar (−1.09 eV for F), so the growth that needs the least of that gas is taken, whether or not it is the best. Where the energy is below zero, the defect would form until it had moved the Fermi level.", "At a charge of −1 the defect can capture a hole from the valence-band top, which frees 2.91 eV. Its luminescence isn't settled, since its levels aren't, so these numbers are only for information. The atoms then move, by 1.8 amu^½ Å in mass-weighted distance, and give 0.63 eV to phonons, so the emission peaks at 2.28 eV. Of that relaxation, 0.44 eV is the correction for the cell's size, mostly for the ions' polarisation beyond it. The motion and its forces are only those within the cell. By the forces that set off that motion, the phonons' mean energy is 58 meV, and so the Huang–Rhys factor is 11. That makes the band 0.45 eV wide at half its height in the cold, and 0.50 eV at 300 K. The two states' parabolas cross 2.1 eV up, which is the classical barrier to capture without light. Any error in HSE06's gap passes into these energies.", "Where Co has a partly filled d or f shell, its levels are less sure, since r²SCAN misplaces such a shell. No run was made at a positive charge, since the search stops where PBEsol shows no level of the defect's own for more holes, so such a state isn't ruled out.", "The remaining notes are on the crystal's structure and ground state.", "Its volume ends 8% smaller than in the measured structure from which it began. The calculation leaves out thermal and zero-point expansion.", "Learned potentials relaxed some other structures of this formula and put them higher, and DFT didn't calculate them, so one may still be lower."]}, "run_times": {"this_property": ["Our DFT code, r²SCAN single point, 2 runs (6 atoms): 6 s (108 k-points) and 7 s (500 k-points) on 4 vCPUs (AMD EPYC).", "Our DFT code, r²SCAN single point with band energies, 3 runs (6 atoms): from 6 s (108 k-points, bands at 16 k-points) to 7 s (7×7×7 k-mesh, bands at 4 k-points) on 4 vCPUs (AMD EPYC), summing to 20 s.", "Our DFT code, HSE06 single point with band energies (6 atoms, 6×6×6 k-mesh, bands at 1 k-point): 26 s on 16 vCPUs (AMD EPYC).", "Our DFT code, r²SCAN DFPT Γ-point phonons, permittivity and Born charges with their ground state (6 atoms, 108 k-points, further k-points of its own for the field's response): 26 s on 4 vCPUs (AMD EPYC).", "pydefect, finite-size charge corrections, 26 runs: 2 to 4 s each on 4 vCPUs (AMD EPYC), summing to 70 s.", "Its runs, timed or not, include those on the perfect crystal, and any on an element, but not those behind its hull of competing phases."]}}